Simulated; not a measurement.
{"formula": "HfMn2B2", "space_group": "I4/mmm", "property": "electric field gradients and quadrupole couplings", "method": {"name": "r²SCAN", "program": "dft", "known_error": "In our tests on 74 crystals, none a known magnet or with a U, 83 quadrupole couplings lay typically 10% from the measured ones, but small ones can be far off, and in four salts with nearly degenerate d orbitals Fe's Mössbauer splittings were mostly 1.6 to 3 times too large."}, "notes": ["The gradients are for atoms at rest. Vzz is the tensor's principal value of largest size. A coupling is the size of eQVzz/h, for the isotope's tabulated quadrupole moment Q (Stone, IAEA, INDC(NDS)-0833, 2021).", "Spin–orbit coupling is left out, which can move the gradients at and beside Hf. In our tests it moved some heavy elements' by next to nothing, and Bi's in Bi₂Se₃ by over half.", "The gradients are those of the magnetic state, whose order, uneven filling of the orbitals or slight distortion can give a site a gradient or an asymmetry that the structure's symmetry forbids. Where it makes a site's atoms differ, the largest is given. An NQR line leaves out the hyperfine field of that order, which would split it.", "The remaining notes are on the crystal's structure and ground state.", "r²SCAN can give a metal moments that are too large, or that the real one lacks, and can choose the wrong order."], "caution": "Some of these results are doubtful; see the notes after them.", "structure": {"cell": {"a": 3.452, "c": 9.153}, "sites": [["Hf", "2a", 0, 0, 0], ["Mn", "4d", 0, 0.5, 0.25], ["B", "4e", 0, 0, 0.4013]], "relaxed_in": "r²SCAN", "starting_structure": "a calculated one from the Open Quantum Materials Database"}, "values": {"sites": {"Hf": {"Vzz_1e21_V_per_m2": -14.0, "asymmetry": 0.0, "isotope": "177Hf", "quadrupole_coupling_size_MHz": 1143, "highest_NQR_line_MHz": 245}, "Mn": {"Vzz_1e21_V_per_m2": 4.01, "asymmetry": 0.0, "isotope": "55Mn", "quadrupole_coupling_size_MHz": 32.0, "highest_NQR_line_MHz": 9.59}, "B": {"Vzz_1e21_V_per_m2": -0.11, "asymmetry": 0.0, "Vzz_axis": "along c (towards a neighbouring B)", "isotope": "11B", "quadrupole_coupling_size_MHz": 0.108, "highest_NQR_line_MHz": 0.054}}}, "ground_state": {"method": "r²SCAN", "program": "dft", "energy_above_hull_meV_per_atom": 103, "magnetic_order": "antiferromagnetic"}, "notes_on_the_results": {"notes": ["By Löwdin's projections, B's p orbital along the axis of Vzz holds 0.94 electrons, and the two across it 0.97 each on average. These counts move charge from anions to cations, so they compare only between sites with like neighbours, and to about 0.03 electron. In our tests an imbalance of under 0.2 electron followed the gradient poorly.", "At Hf and Mn, a coarser mesh of k-points may change the gradient by up to a quarter, or by 0.04 × 10²¹ V/m² where it is small."]}, "run_times": {"this_property": ["r²SCAN single point with electric field gradients (5 atoms, 6,912 k-points, spin-polarised): 57 s on 16 vCPUs (AMD EPYC).", "r²SCAN single point with electric field gradients (5 atoms, 3,888 k-points, spin-polarised): 92 s on 4 vCPUs (AMD EPYC).", "r²SCAN single point (5 atoms, 1,600 k-points, spin-polarised): 59 s on 4 vCPUs (AMD EPYC).", "Together these used 25 vCPU-minutes."]}}